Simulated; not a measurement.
{"formula": "Y2Zn5Sn", "space_group": "Cmcm", "property": "electric field gradients and quadrupole couplings", "method": {"name": "r²SCAN", "program": "dft", "known_error": "In our tests on 74 crystals, 83 quadrupole couplings of various elements lay typically 10% from the measured ones, and within 25% four times in five, though small ones can be far off."}, "notes": ["The gradients are for atoms at rest. Vzz is the tensor's principal value of largest size. A coupling is the size of eQVzz/h, for the isotope's tabulated quadrupole moment Q (Stone, IAEA, INDC(NDS)-0833, 2021). A site's number counts its element's sites in the structure's order.", "Spin–orbit coupling is left out, which can move the gradients at and beside Sn. In our tests it moved some heavy elements' by next to nothing, and Bi's in Bi₂Se₃ by over half."], "caution": "Some of these results are doubtful; see the notes after them.", "structure": {"cell": {"a": 4.305, "b": 16.138, "c": 8.939}, "sites": [["Y", "4a", 0, 0, 0], ["Y", "4c", 0, 0.2023, 0.25], ["Zn", "4c", 0, 0.3902, 0.25], ["Zn", "8f", 0, 0.1868, 0.6089], ["Zn", "8f", 0, 0.3435, 0.5183], ["Sn", "4c", 0, 0.5521, 0.25]], "relaxed_in": "r²SCAN", "starting_structure": "a calculated one from the Alexandria database"}, "values": {"sites": {"Y1": {"Vzz_1e21_V_per_m2": -4.36, "asymmetry": 0.42}, "Y2": {"Vzz_1e21_V_per_m2": -2.1, "asymmetry": 0.56}, "Zn1": {"Vzz_1e21_V_per_m2": 2.87, "asymmetry": 0.47, "Vzz_axis": "along a", "isotope": "67Zn", "quadrupole_coupling_size_MHz": 8.47, "highest_NQR_line_MHz": 2.44}, "Zn2": {"Vzz_1e21_V_per_m2": 3.3, "asymmetry": 1.0, "isotope": "67Zn", "quadrupole_coupling_size_MHz": 9.75, "highest_NQR_line_MHz": 2.58}, "Zn3": {"Vzz_1e21_V_per_m2": 2.51, "asymmetry": 0.66, "Vzz_axis": "at 76° to its shortest bond (to Zn)", "isotope": "67Zn", "quadrupole_coupling_size_MHz": 7.41, "highest_NQR_line_MHz": 2.07}, "Sn": {"Vzz_1e21_V_per_m2": -4.73, "asymmetry": 0.21}}}, "ground_state": {"method": "r²SCAN", "program": "dft", "energy_above_hull_meV_per_atom": 0, "magnetic_order": "none"}, "notes_on_the_results": {"notes": ["At Y1, Y2 and Sn, a coarser mesh of k-points may change the gradient by up to a quarter, or by 0.04 × 10²¹ V/m² where it is small.", "Where the asymmetry is near 1, Vzz's sign and axis say little."]}, "run_times": {"this_property": ["r²SCAN single point with electric field gradients, 2 runs (16 atoms): 18 s (270 k-points) and 23 s (600 k-points) on 16 vCPUs (AMD EPYC)."]}}